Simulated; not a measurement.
{"formula": "Cs3KPb4", "space_group": "Cmcm", "property": "electric field gradients and quadrupole couplings", "method": {"name": "r²SCAN", "program": "dft", "known_error": "In our tests on 74 crystals, 83 quadrupole couplings of various elements lay typically 10% from the measured ones, and within 25% four times in five, though small ones can be far off."}, "notes": ["The gradients are for atoms at rest. Vzz is the tensor's principal value of largest size. A coupling is the size of eQVzz/h, for the isotope's tabulated quadrupole moment Q (Stone, IAEA, INDC(NDS)-0833, 2021). A site's number counts its element's sites in the structure's order.", "Spin–orbit coupling is left out, which can move the gradients at and beside Pb. In our tests it moved some heavy elements' by next to nothing, and Bi's in Bi₂Se₃ by over half.", "We haven't compared a gradient at Pb1 and Pb2 with measurement, so the known error doesn't cover it."], "caution": "Some of these results are doubtful; see the notes after them.", "structure": {"cell": {"a": 7.393, "b": 18.333, "c": 11.598}, "sites": [["Cs", "4c", 0, 0.2415, 0.25], ["Cs", "8f", 0, 0.3882, 0.5538], ["K", "4a", 0, 0, 0], ["Pb", "8f", 0, 0.1808, 0.6176], ["Pb", "8g", 0.2233, 0.9361, 0.25]], "relaxed_in": "r²SCAN", "starting_structure": "a guess, made by putting other elements into another crystal's structure, and relaxing or resizing it with learned potentials"}, "values": {"sites": {"Cs1": {"Vzz_1e21_V_per_m2": -4.33, "asymmetry": 0.52, "isotope": "133Cs", "quadrupole_coupling_size_MHz": 0.359, "highest_NQR_line_MHz": 0.075}, "Cs2": {"Vzz_1e21_V_per_m2": 0.99, "asymmetry": 0.09, "isotope": "133Cs", "quadrupole_coupling_size_MHz": 0.082, "highest_NQR_line_MHz": 0.018}, "K": {"Vzz_1e21_V_per_m2": -4.35, "asymmetry": 0.17, "Vzz_axis": "at 30° to its shortest bond (to Pb)", "isotope": "39K", "quadrupole_coupling_size_MHz": 6.35, "highest_NQR_line_MHz": 3.19}, "Pb1": {"Vzz_1e21_V_per_m2": 10.3, "asymmetry": 0.99}, "Pb2": {"Vzz_1e21_V_per_m2": 25.0, "asymmetry": 0.59}}}, "ground_state": {"method": "r²SCAN", "program": "dft", "energy_above_hull_meV_per_atom": 23, "magnetic_order": "none"}, "notes_on_the_results": {"notes": ["Where the asymmetry is near 1, Vzz's sign and axis say little.", "The remaining notes are on the crystal's structure and ground state.", "Spin–orbit coupling narrows the gap in r²SCAN little, if at all. In our tests on such compounds of Pb, Bi or Po, that gap was typically 20 to 30% narrower than HSE06's, which may itself be too wide."]}, "run_times": {"this_property": ["r²SCAN single point with electric field gradients (16 atoms, 48 k-points): 39 s on 4 vCPUs (Intel Xeon)."]}}